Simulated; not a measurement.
{"formula": "BaSrNb4O12", "space_group": "P4/mmm", "property": "band gap", "method": {"name": "HSE06, without phonons or spin–orbit coupling, but for the values that name the coupling", "program": "dft", "known_error": "In our tests on 25 oxides of early transition metals to which it gave 2 to 4 eV, HSE06 missed the measured gap, mostly an edge of absorption, by 0.4 eV on average, and was usually too wide."}, "notes": ["Whether the gap is direct is left open, since the calculated cell is nearly 4 copies of a smaller one, whose bands it folds together."], "structure": {"cell": {"a": 5.622, "c": 7.949}, "sites": [["Ba", "1a", 0, 0, 0], ["Sr", "1d", 0.5, 0.5, 0.5], ["Nb", "4i", 0, 0.5, 0.252], ["O", "2e", 0, 0.5, 0.5], ["O", "2f", 0, 0.5, 0], ["O", "8r", 0.2518, 0.2518, 0.2546]], "relaxed_in": "r²SCAN", "starting_structure": "a calculated one from the Materials Project"}, "values": {"band_gap_eV": 2.76, "gap_type": null, "least_direct_gap_eV": null, "band_gap_with_spin_orbit_eV": 2.72}, "measured": ["Measured on Sr0.5Ba0.5Nb2O6 (tetragonal tungsten bronze, P4bm): band gap 3.26 eV (ceramic, spectroscopic ellipsometry).", "Measured on Ba0.5Sr0.5Nb2O6 (alloy, P4bm): optical gap 3.4 eV (indirect, with tail to 2.6 eV, photoelectrolysis quantum efficiency)."], "ground_state": {"method": "r²SCAN", "program": "dft", "energy_above_hull_meV_per_atom": 86, "band_gap_eV": 1.88, "magnetic_order": "none"}, "notes_on_the_results": {"notes": ["The gap with spin–orbit coupling is HSE06's, less the 0.04 eV that the coupling takes from the gap in r²SCAN on this structure."]}, "run_times": {"this_property": ["HSE06 single point (18 atoms, 32 k-points): 18 s on 16 vCPUs (AMD EPYC).", "r²SCAN+SOC single point with band energies (18 atoms, 36 k-points, with a search for the band edges over many further k-points): 9 s on 16 vCPUs (AMD EPYC).", "Together these used 7.2 vCPU-minutes.", "Of these, the runs added for a study of the band edges with spin–orbit coupling (methods run: r²SCAN+SOC) used 2.4 vCPU-minutes.", "A calculation may also rest on runs that weren't added for it."]}}